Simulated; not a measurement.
{"formula": "Nd3Ni13B2", "space_group": "P6/mmm", "property": "relaxed structure and ground state", "method": {"name": "r²SCAN", "program": "VASP 6.6.1", "in_general": "The crystal is relaxed with density functional theory in VASP, a plane-wave PAW code, using r²SCAN, a meta-GGA functional, with spin. DFT starts from a learned potential's guess (PET-MAD or PET-OMat) where that lies near the starting structure, and from the starting structure too where the guess goes far. A few collinear magnetic orders are tried wherever a moment survives, and the relaxation keeps the starting symmetry unless such an order lowers it. All this is at 0 K, for perfectly ordered crystals, without zero-point energy, spin–orbit coupling, a Hubbard U or long-range dispersion forces. VASP gives the energies, forces and stresses, and our own optimiser moves the atoms and the cell, with the stress corrected for the finite cutoff.", "caveats": ["In our tests r²SCAN made most magnetic metals' net moments too large, a few by over half. A weak moment can be several times too large, and even a large one may not be real.", "Holding 4f in the core leaves false steps in formation energy. Beyond La's own error against measurement, our sesquioxides in plain r²SCAN are bound too weakly by 0.4 eV for each Pr, 0.2 for Nd and 0.1 for Sm, Gd or Lu, and too strongly by 0.1 for Tb to Er and 0.25 for Tm.", "The steps are smaller in halides and alloys. The energy above competing phases mostly cancels these steps. A frozen 4f shell overstates the lanthanides' contraction. In our r²SCAN tests against measured cells, insulators' volumes were typically 2% too large with Pr or Nd and 1 to 2% too small with Dy to Tm, against 0.5% too large with Y, La or Lu.", "Our PAW files hold the 4f electrons of Nd in the core, as those of a trivalent ion, so its 4f moments and levels are left out unless a method treats that shell by name."]}, "notes": ["Nd is calculated as trivalent, with its 4f electrons held in the core, so their moment and levels are left out.", "Holding 4f in the core leaves false steps in formation energy. Beyond La's own error against measurement, our sesquioxides in plain r²SCAN are bound too weakly by 0.4 eV for each Pr, 0.2 for Nd and 0.1 for Sm, Gd or Lu, and too strongly by 0.1 for Tb to Er and 0.25 for Tm. The steps are smaller in halides and alloys. The energy above competing phases mostly cancels these steps. A frozen 4f shell overstates the lanthanides' contraction. In our r²SCAN tests against measured cells, insulators' volumes were typically 2% too large with Pr or Nd and 1 to 2% too small with Dy to Tm, against 0.5% too large with Y, La or Lu.", "In our tests r²SCAN made most magnetic metals' net moments too large, a few by over half. A weak moment can be several times too large, and even a large one may not be real."], "values": {"volume_Å3_per_atom": 12.98, "density_g_per_cm3": 8.65, "formation_energy_eV_per_atom": -0.347, "band_gap_eV": 0.0, "magnetic_order_without_4f_moments": "antiferromagnetic", "net_spin_moment_without_4f_moments_μB_per_formula_unit": 0.0, "largest_atomic_spin_moment_without_4f_moments_μB": 0.49}, "structure": {"cell": {"a": 4.992, "c": 10.827}, "sites": [["Nd", "1a", 0, 0, 0], ["Nd", "2e", 0, 0, 0.3273], ["Ni", "3g", 0.5, 0, 0.5], ["Ni", "4h", "1/3", "2/3", 0.3197], ["Ni", "6i", 0.5, 0, 0.1331], ["B", "2c", "1/3", "2/3", 0]], "relaxed_in": "r²SCAN", "starting_structure": "a measured one from the Crystallography Open Database", "before_relaxation": {"space_group": "P6/mmm", "cell": {"a": 5.005, "c": 10.904}, "sites": [["Nd", "1a", 0, 0, 0], ["Nd", "2e", 0, 0, 0.328], ["Ni", "3g", 0.5, 0, 0.5], ["Ni", "4h", "1/3", "2/3", 0.323], ["Ni", "6i", 0.5, 0, 0.134], ["B", "2c", "1/3", "2/3", 0]]}}, "measured": ["Measured at an unlisted temperature: a = 5.005 Å and c = 10.904 Å (Dopovidi Akademii Nauk Ukrains'koi RSR, Seriya A: Fiziko-Matematichni Ta Tekhnichni Nauki 43, 87, 1981; COD 1510785). The relaxed volume is 1.2% smaller. In the measured cell, the relaxed fractional coordinates put every atom within 0.04 Å of its measured place."], "notes_on_the_results": {"notes": ["Relaxed Nd₃Ni₁₃B₂: space group P6/mmm, 18 atoms in the primitive cell, 12.98 Å³ per atom, 8.65 g/cm³", "Neighbours: Nd1 has 6 B at 2.88 Å, 12 Ni at 2.88 Å and 2 Nd at 3.54 Å. Nd2 has 18 Ni (6 at 2.88, 6 at 3.12 and 6 at 3.26 Å) and 2 Nd at 3.54 and 3.74 Å. Ni1 has 8 Ni (4 at 2.43 and 4 at 2.50 Å) and 4 Nd at 3.12 Å [icosahedron]. Ni2 has 9 Ni (3 at 2.43, 3 at 2.48 and 3 at 2.88 Å) and 3 Nd at 2.88 Å. Ni3 has 2 B at 2.04 Å (90° apart), 6 Ni (2 at 2.48 and 4 at 2.50 Å) and 4 Nd (2 at 2.88 and 2 at 3.26 Å) [1 more Ni at 2.88 Å]. B has 6 Ni at 2.04 Å and 3 Nd at 2.88 Å [BNi₆Nd₃ tricapped trigonal prism].", "Formation energy: −0.347 eV per atom, from double hcp Nd (space group P6_3/mmc), ferromagnetic fcc Ni (space group Fm-3m) and α-rhombohedral B (space group R-3m).", "Magnetism: undecided, since the lowest states are too close to rank with confidence. One has a net moment of 2.0 μB per formula unit, and the results here are for another, which is antiferromagnetic, with no net moment. Spins are parallel out to 6.60 Å, and opposed in all of the Ni2–Ni2 pairs at 6.92 Å and in none at 6.96 Å. The spins form (001) layers 1.9 to 6.9 Å apart, three up and three down. The moments within atomic spheres, whose radii are about 0.4 of each atom's shortest bond and so grow with it, are Nd2 ±0.05, Ni1 ±0.49, Ni2 ±0.30, Ni3 ±0.11 μB. DFT often gives a metal weak moments that the real one lacks, so these may not be real. Nd's 4f moment is left out, since its 4f electrons are held in the core.", "This is the lowest state found from 23 collinear starts. On the structure relaxed from parallel spins, rougher runs with fewer k-points give the states these energies in meV per magnetic atom, by the share of pairs that are opposed: this order (none of Ni1–Ni1 at 4.99 Å, all of Ni2–Ni2 at 6.92 Å and none at 6.96 Å), −2.0; parallel, 0; 2/3 of Ni1–Ni1 at 4.99 Å (0.4 μB on only 1/7 of the Ni), +14.5. With the full k-points, and relaxed only where that promised a gain, this state lies 2.7 meV per magnetic atom below parallel spins. Relaxing this order promised next to no gain, so its structure is the one to which the parallel start relaxed. The list leaves out the state without moments, which lies at +19.1. The atoms that count as magnetic here are 54% of the Ni.", "Band gap (r²SCAN): none, so it is a metal. The density of states at the Fermi level, averaged over about 0.1 eV, is 0.51 per eV per atom."]}, "run_times": {"this_calculation": ["The learned potential PET-OMat, first guess at the structure, which DFT may not use (18 atoms): 7 s on 4 vCPUs (AMD EPYC).", "VASP, r²SCAN single point, 8 runs (18 atoms, light settings): from 13 min (147 k-points) to 24 min (147 k-points, spin-polarised) on 4 vCPUs (AMD EPYC), summing to 2.6 h.", "VASP, r²SCAN single point, 20 runs (spin-polarised): from 6.5 min (18 atoms, 147 k-points, light settings) to 81 min (36 atoms, 128 k-points) on 16 vCPUs, summing to 8.0 h.", "The learned potential PET-OMat, finite-difference Hessian to precondition DFT's relaxation (18 atoms): 10 s on 4 vCPUs (AMD EPYC).", "VASP, r²SCAN relaxation (18 atoms, 108 k-points, spin-polarised, 3 steps): 30 min on 16 vCPUs (Intel Xeon).", "VASP, r²SCAN single point with band energies (36 atoms, 128 k-points, bands at 56 k-points, spin-polarised): 87 min on 32 vCPUs (AMD EPYC).", "Together these used 194 vCPU-hours."]}}